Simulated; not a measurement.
{"formula": "Y4N2S", "space_group": "C2/m", "property": "magnetic ground state among collinear orders", "method": {"name": "r²SCAN", "program": "dft", "known_error": "On metals with no moment on V to Ni or in an f shell in our tests, it told rightly whether a magnet has a net moment or is an antiferromagnet in 4 of 7, gave moments to 7 of 18 that have no magnetic order, and made weak magnets' moments several times too large. Its competing phases and elements may have used any of our builds. Put on one zero, their energies agreed within 0.13 meV per atom in nine of ten, but about one magnetic run in fifty ended in another state."}, "notes": ["The moments are spins alone, and a site's is that within a sphere whose radius is about 0.4 of its atom's shortest bond.", "A label such as Y1 counts that element's sites, in the structure's order."], "caution": "Some of these results are doubtful; see the notes after them.", "structure": {"cell": {"a": 13.818, "b": 3.564, "c": 6.138, "beta": 115.82}, "sites": [["Y", "4i", 0.1431, 0, 0.8062], ["Y", "4i", 0.3573, 0, 0.6839], ["N", "4i", 0.2569, 0, 0.2512], ["S", "2a", 0, 0, 0]], "relaxed_in": "r²SCAN", "starting_structure": "a calculated one from the Alexandria database"}, "values": {"magnetic_order": "antiferromagnetic", "kind_of_order_is_decided_in_this_method": true, "net_moment_μB_per_formula_unit": 0.0, "site_moments_μB": {"Y1": [0.02, -0.02], "Y2": [0.07, -0.07], "N": [0.02, -0.02]}, "list_of_orders": [{"order": "the ground state's order (spins opposed in none of the Y2–Y2 pairs at 3.35 Å, all at 4.17 Å, none at 5.34 Å and all at 5.48 Å)", "energy_meV_per_magnetic_atom": -3.3}, {"order": "spins opposed in none of the Y2–Y2 pairs at 3.35 Å, all of the Y1–Y2 pairs at 4.10 Å, all of the Y2–Y2 pairs at 4.17 Å, all at 5.34 Å, all of the bridged Y1–Y1 pairs at 5.43 Å and all of the Y2–Y2 pairs at 5.48 Å", "energy_meV_per_magnetic_atom": -3.3}, {"order": "parallel spins", "energy_meV_per_magnetic_atom": 0}]}, "ground_state": {"method": "r²SCAN", "program": "dft", "energy_above_hull_meV_per_atom": 117}, "notes_on_the_results": {"notes": ["By their coarse meshes of k-points, the list's energies can be several meV off.", "Spins are parallel out to 3.56 Å, and opposed in all of the Y2–Y2 pairs at 4.16 Å and in none at 5.33 Å. The pairs that S bridges at over 140° are Y–S–Y at 5.48 Å (180°), all opposed. Each spin is spread over several atoms or lies between them. The spin density's absolute value adds up to 0.95 μB per formula unit, and the moments within atomic spheres, without their signs, to 0.23. The state that counts as parallel spins has a net moment of 0.70 μB per formula unit. DFT often gives a metal weak moments that the real one lacks, so this one's may not be real.", "This is the lowest state found from 15 collinear starts. The list's distances and energies, per magnetic atom, are from rougher runs with fewer k-points, on the structure relaxed from parallel spins. With the two compared states relaxed and with the full k-points, this state lies 8.9 meV per magnetic atom below parallel spins. Most of the moment lies outside the spheres of the atoms that count as magnetic, so these energies aren't couplings between those atoms' spins. The list leaves out the starts that lost their opposed spins, or that were compared only on other k-points, and some higher states. On the structure relaxed from parallel spins, this order lies 8.6 meV per magnetic atom below them with the full k-points, and 8.0 below them with a finer mesh. The atoms that count as magnetic here are half of the Y."]}}